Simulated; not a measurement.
{"formula": "CoPuF6", "space_group": "R-3", "property": "relaxed structure and formation energy", "method": {"name": "r²SCAN+U (U = 2.3 eV on Co and 1 eV on Pu)", "program": "dft", "known_error": "On 18 oxides and halides of Np and Pu in our tests, each left out of the fit of its elements' energies, it missed measured formation enthalpies by 0.04 eV per atom on average, but, partly against estimated enthalpies, it put some halides 0.05 to 0.27 too low."}, "notes": ["The values with spin–orbit coupling rest on a further run, with no atom moved and the spins started along c. All the others leave it out.", "The hull is built from a list of measured and predicted phases of these elements, in the same method. Most of those were relaxed by a learned potential and then loosely by DFT, which in a few left the potential's cell as it was.", "The energies of the metals with a U, and of O₂, F₂ and Cl₂, each have a shift that is fitted to measured formation enthalpies.", "In our tests on fluorides of Cr and Co, the method favoured the metal's higher valence by about 0.2 eV per metal atom, which bears on the energy above the hull.", "The density takes Pu's mass number as 244.", "The formation energy is relative to Co's fitted energy, Pu's fitted energy and F₂'s fitted energy.", "The moments on plutonium are the spins alone, without the orbital moment, which opposes the spin and is usually as large or larger. The real moments on plutonium, and their order, may be quite different, or they may vanish.", "Plutonium has no stable isotope, so this crystal is radioactive.", "The formation energy isn't corrected for spin–orbit coupling.", "In our tests on five chlorides and bromides, the gap in r²SCAN with a U was up to 1.5 eV too narrow. We have tested no fluoride, whose gap may be several eV too narrow.", "r²SCAN+U can choose the wrong magnetic order, or give one to a crystal that really has none."], "caution": "Some of these results are doubtful; see the notes after them.", "values": {"formation_energy_eV_per_atom": -3.254, "energy_above_hull_meV_per_atom": 64, "band_gap_eV": 1.5, "gap_is_direct": false, "least_direct_gap_eV": 1.51, "density_g_per_cm3": 5.67, "volume_Å3_per_atom": 15.28, "magnetic_order": "ferrimagnetic", "kind_of_order_is_decided_in_this_method": true, "net_moment_μB_per_formula_unit": 1.0, "band_gap_with_spin_orbit_eV": 1.72, "dimensions_of_bonding": 3, "is_polar": false, "nearest_neighbours_Å": {"Co–F": 2.03, "Pu–F": 2.17}, "neighbours": {"Co": "6 F at 2.03 Å [CoF₆ octahedron]", "Pu": "6 F at 2.17 Å [PuF₆ octahedron]", "F": "1 Co at 2.03 Å and 1 Pu at 2.17 Å"}, "shortest_distances_of_other_pairs_Å": {"Co–Pu": 3.96}, "lowest_mixture_of_other_formulas": [{"formula": "PuF4", "space_group": "C2/c", "share_of_atoms": 0.625, "formation_energy_eV_per_atom": -3.89, "structure_is_from": "the Materials Project"}, {"formula": "CoF2", "space_group": "P4_2/mnm", "share_of_atoms": 0.375, "formation_energy_eV_per_atom": -2.363, "structure_is_from": "the Materials Project"}], "energy_above_that_mixture_meV_per_atom": 64}, "structure": {"cell": {"a": 5.3, "c": 15.072}, "sites": [["Co", "3a", 0, 0, 0], ["Pu", "3b", 0, 0, 0.5], ["F", "18f", 0.0102, 0.3728, 0.746]], "relaxed_in": "r²SCAN+U (U = 2.3 eV on Co and 1 eV on Pu)", "before_relaxation": {"source": "a calculated one from the Alexandria database", "space_group": "R-3", "cell": {"a": 5.553, "c": 14.678}, "sites": [["Co", "3a", 0, 0, 0], ["Pu", "3b", 0, 0, 0.5], ["F", "18f", 0.0108, 0.3984, 0.7474]]}}, "notes_on_the_results": {"notes": ["DFT reaches this structure both by itself and after a learned potential has taken the relaxation's first steps. No distortion of lower symmetry was looked for, except any that an order of spins or orbitals brings, so the crystal may be unstable against one.", "Through its 6 F, Co shares corners with 6 Pu. Through its 6 F, Pu shares corners with 6 Co.", "Another structure of this formula, one from Alexandria in space group R-3 too, lies 3 meV per atom above the crystal, which counts as a tie, and its volume is about 7% larger.", "Occupations of the d and f shells' natural orbitals, out of 1 for each spin, with U = 2.3 eV on Co and 1 eV on Pu: Co, majority 1.00 × 3, 0.99 × 2 and minority 0.99 × 2, 0.08 × 2, 0.03; Pu, majority 0.99 × 4, 0.13 × 2, 0.06 and minority 0.10 × 2, 0.09, 0.04 × 2, 0.03, 0.00. These 5f orbitals are found without spin–orbit coupling, which would mix them, so the real states are combinations of them.", "The electrons with a U may settle in several states, and this is the lowest that a search found in this cell.", "The band gap is indirect, from the zone-boundary point k = (0.5, 0, 0.5) to the zone-boundary point k = (0, 0, 1.5). Both edges of the gap belong to the majority spin. The least direct gap within one spin lies at the zone-boundary point k = (0, 0, 1.5). Here k is in the reciprocal axes of the conventional cell."]}, "run_times": {"relaxation_and_ground_state": ["The learned potential PET-OMat, first guess at the structure, which DFT may not use (8 atoms): 11 s on 4 vCPUs (AMD EPYC).", "r²SCAN+U single point, 16 runs (spin-polarised): from 22 s (8 atoms, 4×4×4 k-mesh) to 2.9 min (8 atoms, 7×7×7 k-mesh) on 4 vCPUs (Intel Xeon), summing to 20 min.", "r²SCAN+U single point, 2 runs (spin-polarised): 45 s (32 atoms, 16 k-points, light settings) and 2.3 min (16 atoms, 200 k-points) on 16 vCPUs (Intel Xeon).", "r²SCAN+U search for the lowest filling of the orbitals, 3 runs (8 atoms, spin-polarised, light settings): from 26 s (25 k-points) to 3.2 min (16 k-points) on 4 vCPUs, summing to 5.7 min.", "r²SCAN+U relaxation, 3 runs (8 atoms, spin-polarised): from 69 s (4×4×4 k-mesh, 4 steps) to 3.3 min (4×4×4 k-mesh, 10 steps) on 4 vCPUs (Intel Xeon), summing to 7.7 min.", "r²SCAN+U relaxation (8 atoms, 98 k-points, spin-polarised, 2 steps): 22 s on 16 vCPUs (Intel Xeon).", "r²SCAN+U single point with band energies, 2 runs (8 atoms, 400 k-points, spin-polarised): 21 s (bands at 58 k-points) and 38 s (bands at 90 k-points) on 16 vCPUs (Intel Xeon).", "r²SCAN+U single point with band energies (8 atoms, 4×4×4 k-mesh, bands at 14 k-points, spin-polarised): 51 s on 4 vCPUs (Intel Xeon).", "r²SCAN+U+SOC single point with band energies (8 atoms, 4×4×4 k-mesh, bands at 14 k-points): 89 s on 4 vCPUs (Intel Xeon).", "r²SCAN+U+SOC single point with band energies (8 atoms, 4×4×4 k-mesh, with a search for the band edges over many further k-points): 68 s on 16 vCPUs (Intel Xeon).", "Together these used 3.9 vCPU-hours."]}}